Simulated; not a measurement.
{"formula": "ErTaO4", "space_group": "P2/c", "property": "Bader charges", "method": {"name": "r²SCAN, with Bader's analysis of the density", "program": "our DFT code", "known_error": "In our tests on ten compounds of lanthanides with 4f in the core, our DFT code's charge on the lanthanide was 0.03 to 0.08 e higher than VASP's, and no other element's differed by more."}, "notes": ["Sites are numbered by element in the order of the structure's list, and are given only where an element's atoms differ by 0.05 e or more.", "A Bader charge is not an oxidation state: in a salt it's usually smaller, and in an alloy it also counts how the atoms share the space.", "Our own script averages the atoms' charges, and gives any maximum of the density on a bond between two like atoms of a non-metal or metalloid to those atoms.", "The values leave out spin–orbit coupling.", "The remaining notes are on the crystal's structure and ground state.", "Er is calculated as trivalent, with its 4f electrons held in the core, so their moment and levels are left out. Its PAW file is pslibrary's, regenerated with an added f projector that was set by agreement with VASP.", "The gap in r²SCAN is usually too narrow, but the 4f levels that are left out, above all Pr's and Tb's, can really lie inside a wide gap, and make the real one narrower still.", "The ground state's values with spin–orbit coupling are our DFT code's without it, plus the changes that VASP finds in r²SCAN, since our DFT code can't add it with our PAW files that hold 4f electrons in the core."], "values": {"mean_charges_e": {"Er": 2.27, "Ta": 2.98, "O": -1.31}, "charges_of_unlike_sites_e": {"O1": -1.28, "O2": -1.35}, "mean_basin_volumes_Å3": {"Er": 12.1, "Ta": 9.3, "O": 12.6}}, "structure": {"cell": {"a": 5.077, "b": 5.405, "c": 5.265, "beta": 96.34}, "sites": [["Er", "2e", 0, 0.2344, 0.25], ["Ta", "2f", 0.5, 0.6978, 0.25], ["O", "4g", 0.2495, 0.0802, 0.596], ["O", "4g", 0.2655, 0.4375, 0.9913]], "relaxed_in": "r²SCAN", "starting_structure": "a calculated one from the Materials Project"}, "ground_state": {"method": "r²SCAN", "program": "our DFT code", "energy_above_hull_meV_per_atom": 0, "magnetic_order_without_4f_moments": "none"}, "run_times": {"this_property": ["Our DFT code, r²SCAN single point with Bader charges (12 atoms, 280 k-points): 23 s on 4 vCPUs (AMD EPYC)."]}}